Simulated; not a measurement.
{"reaction": "ZnCl2(py) → ZnCl2 + pyridine", "what": "Loss of py from dichloro(pyridine)zinc as a neutral molecule, in the gas", "ligands": {"py": "pyridine"}, "about": "Each species is calculated as one uncharged molecule in vacuum, in its lowest form found, whatever its form in a real solid, liquid or vapour. Molecules are chosen to fill series, and some have never been made.", "series": ["Loss of py from MCl2(py) as a neutral molecule, in the gas", "Loss of L from ZnCl2L as a neutral molecule, in the gas", "Loss of py from Zn(py)Z2 as a neutral molecule, in the gas"], "method": {"program": "The DFT code, in Gaussian basis sets, with all electrons and scalar relativity (X2C).", "structures": "Shapes, conformers and spins were searched with the learned potential OrbMol-v2. The lowest few of each spin were then relaxed in PBE0-D3(BJ), which also gave the harmonic vibrations. That used x2c-TZVPPall on C and H, and the energies' basis on other atoms.", "energies": "Single points on those structures, each with a search for lower electronic states, in x2c-TZVPPall (quadruple zeta from K on) with added diffuse functions, and with no counterpoise correction. Open shells are unrestricted, and so is a singlet where that lowers it. Each species has the spin that is lowest in ωB97M-V, which is the main method. ωB97M(2) is a double hybrid.", "CCSD(T)": "On restricted Hartree–Fock orbitals, in x2c-TZVPPall, plus MP2's change on going to x2c-QZVPPall with added diffuse functions. Hf to Hg instead have cc-pwCVTZ-PP and cc-pwCVQZ-PP, with core potentials. The valence is correlated, with any shells just under it, and the rest is frozen. It isn't extrapolated to a complete basis.", "thermal_terms": "An ideal gas at 1 bar, of rigid rotors with PBE0-D3(BJ)'s unscaled harmonic vibrations. The entropy of modes under about 100 cm⁻¹ is damped by Grimme's formula. Only one conformer counts, so entropies and free energies of floppy molecules are rough. All the methods share these terms, and the spin–orbit shift.", "charges_and_bond_orders": "Intrinsic charges and spin populations come from the DFT code's own form of intrinsic atomic orbitals, and bond orders are Wiberg–Mayer indices in similar orbitals.", "spin_orbit_coupling": "Only degenerate radicals' first-order lowering is counted, from their PBE0 orbitals, or for a free atom from the DFT code's built-in PBE atom."}, "check_against_measurements": "This reaction counts as unchecked, as the check had too few cases like it. On 25 measured binding enthalpies of neutral ligands (mostly CO on transition metals, and amines and ethers on group 13), ωB97M-V is off by a mean of 13 kJ/mol (12%), and misses the marks that were set beforehand.", "check_of_the_search": "Of 139 random reactions that were searched again, with 2.5 times the effort and other random starts, 0 of 263 species and 2 of 32 saddles came out over 4 kJ/mol lower. The largest fall in a barrier was 41 kJ/mol (13%). The reaction enthalpies moved by a mean of 0.1 kJ/mol (0.04%). That leaves out 1 whose repeat hadn't ended.", "products_less_reactants": {"enthalpy_at_298_K_kJ_per_mol": {"ωB97M-V": 105.4, "PBE0-D3(BJ)": 106.4, "r²SCAN-D4": 108.6, "ωB97M(2)": 109.8, "CCSD(T)": 113.5}, "agreement": "The 5 values agree on its sign. They span 8 kJ/mol, or 8% of ωB97M-V's.", "its_parts_kJ_per_mol": {"ωB97M-V electronic energy": 111.3, "spin–orbit shift": 0.0, "PBE0-D3(BJ) zero-point energy": -5.3, "heating to 298 K": -0.5}, "PBE0-D3(BJ)_entropy_at_298_K_J_per_mol_K": 144, "ωB97M-V_Gibbs_energy_at_1_bar_kJ_per_mol": {"298 K": 62, "500 K": 31, "700 K": 1}, "D3(BJ)_dispersion's_part_of_PBE0's_value_kJ_per_mol": 13.1}, "the_broken_bond_in_PBE0-D3(BJ)": {"ligand": "py", "distances_Å": {"Zn–N": 2.062}, "bond_order": 0.2, "relaxed_force_constant_N_per_m": 101, "ligand's_intrinsic_charge_e": 0.08, "ligand's_Bader_charge_e": 0.13, "electronic_energy_to_part_the_unrelaxed_fragments_kJ_per_mol": 147, "their_relaxation_afterwards_kJ_per_mol": {"the rest": -33, "the ligand": -2}}, "ceilings_on_the_rate": {"method": "A rough ceiling, as no path was searched: the equilibrium constant, times the rate at which the two products would rejoin if every collision of hard spheres 5 Å across did so, and at most kT/h. A barrier to rejoining, a change of spin or the need to line up makes the real rate lower, perhaps by powers of ten. It's the forward rate alone, in the high-pressure limit, so a small molecule at a reactor's pressure can be far slower, and a surface far faster. The rates aren't checked against measurements, and an error of 10 kJ/mol changes one 8-fold at 300 °C. The methods share their entropies, whose error can be tenfold too, and isn't in the spread.", "200 °C": {"log10_of_the_rate_per_s": {"ωB97M-V": 5.8, "PBE0-D3(BJ)": 5.7, "r²SCAN-D4": 5.4, "ωB97M(2)": 5.3, "CCSD(T)": 4.9}, "spread_across_methods_in_powers_of_ten": 0.9, "in_ωB97M-V": {"set_by": "the products' parting", "ΔH_kJ_per_mol": 103, "log10_of_the_prefactor_of_exp(−ΔH/RT)_per_s": 17.2}}, "300 °C": {"log10_of_the_rate_per_s": {"ωB97M-V": 7.8, "PBE0-D3(BJ)": 7.7, "r²SCAN-D4": 7.5, "ωB97M(2)": 7.4, "CCSD(T)": 7.1}, "spread_across_methods_in_powers_of_ten": 0.7, "in_ωB97M-V": {"set_by": "the products' parting", "ΔH_kJ_per_mol": 102, "log10_of_the_prefactor_of_exp(−ΔH/RT)_per_s": 17.2}}, "400 °C": {"log10_of_the_rate_per_s": {"ωB97M-V": 9.3, "PBE0-D3(BJ)": 9.2, "r²SCAN-D4": 9.0, "ωB97M(2)": 8.9, "CCSD(T)": 8.6}, "spread_across_methods_in_powers_of_ten": 0.6, "in_ωB97M-V": {"set_by": "the products' parting", "ΔH_kJ_per_mol": 101, "log10_of_the_prefactor_of_exp(−ΔH/RT)_per_s": 17.1}}}, "species": [{"species": "ZnCl2(py)", "name": "dichloro(pyridine)zinc", "formula": "C5H5Cl2NZn", "spin": "singlet", "starts_relaxed": {"by the learned potential": 40, "by DFT, until clearly higher": 1}, "in_PBE0-D3(BJ)": {"bonds_to_the_centre": [{"ligand": "Cl", "count": 2, "distances_Å": {"Zn–Cl": 2.135}, "bond_order": 0.41, "relaxed_force_constant_N_per_m": 201, "ligand's_intrinsic_charge_e": -0.73}, {"ligand": "py", "count": 1, "distances_Å": {"Zn–N": 2.062}, "bond_order": 0.2, "relaxed_force_constant_N_per_m": 101, "ligand's_intrinsic_charge_e": 0.08}], "angles_degrees": {"Cl–Zn–Cl": [145], "Cl–Zn–N": [108]}, "centre's_charge_e": {"intrinsic": 1.38, "Bader": 1.15}, "dipole_moment_D": 8.32, "highest_filled_level_eV": -8.05, "orbital_gap_eV": 5.76, "zero_point_energy_kJ_per_mol": 246.1, "entropy_at_298_K_J_per_mol_K": 411, "strongest_harmonic_infrared_bands_[cm⁻¹,km/mol]": [[433, 75], [723, 47], [1251, 34], [1498, 42], [1678, 38]], "atoms_Å": "Zn 0.000 0.000 0.000; Cl -0.791 -1.224 1.560; Cl 1.623 0.252 -1.364; C -2.441 1.634 0.417; C -3.352 2.658 0.239; C -3.094 3.619 -0.725; C -1.935 3.524 -1.479; C -1.073 2.471 -1.243; N -1.327 1.548 -0.313; H -2.583 0.851 1.153; H -4.244 2.695 0.849; H -3.788 4.434 -0.887; H -1.696 4.253 -2.242; H -0.151 2.338 -1.797"}}, {"species": "ZnCl2", "name": "zinc dichloride", "formula": "Cl2Zn", "spin": "singlet", "starts_relaxed": {"by the learned potential": 8, "by DFT, until clearly higher": 3}, "in_PBE0-D3(BJ)": {"bonds_to_the_centre": [{"ligand": "Cl", "count": 2, "distances_Å": {"Zn–Cl": 2.066}, "bond_order": 0.51, "relaxed_force_constant_N_per_m": 273, "ligand's_intrinsic_charge_e": -0.67}], "angles_degrees": {"Cl–Zn–Cl": [180]}, "centre's_charge_e": {"intrinsic": 1.34, "Bader": 1.11}, "dipole_moment_D": 0.0, "highest_filled_level_eV": -9.17, "orbital_gap_eV": 7.49, "zero_point_energy_kJ_per_mol": 6.6, "entropy_at_298_K_J_per_mol_K": 274, "strongest_harmonic_infrared_bands_[cm⁻¹,km/mol]": [[109, 24], [519, 76]], "atoms_Å": "Zn 0.000 0.000 0.000; Cl 1.932 -0.176 0.710; Cl -1.933 0.175 -0.709"}}, {"species": "pyridine", "name": "pyridine", "formula": "C5H5N", "smiles": "c1ccncc1", "spin": "singlet"}], "run_times": ["search over shapes, conformers and spins, with the learned potential OrbMol-v2, 3 runs (3 to 14 atoms): 10 to 87 s each on 4 vCPUs (AMD EPYC, Intel Xeon).", "PBE0-D3(BJ) relaxations and vibrations, in the DFT code (14 atoms): 225 s on 8 vCPUs (AMD EPYC).", "single points in four functionals, with PBE0's charges and bond orders, in the DFT code (14 atoms): 124 s on 8 vCPUs (AMD EPYC).", "PBE0-D3(BJ) relaxations and vibrations, in the DFT code, 2 runs (3 to 11 atoms): 23 to 43 s each on 4 vCPUs (AMD EPYC).", "single points in four functionals, with PBE0's charges and bond orders, in the DFT code, 2 runs (3 to 11 atoms): 15 to 44 s each on 4 vCPUs (AMD EPYC).", "CCSD(T) in a triple-zeta basis, and MP2 in a quadruple-zeta one, in the DFT code, 2 runs (11 to 14 atoms): 17 to 346 s each on 16 vCPUs (AMD EPYC).", "CCSD(T) in a triple-zeta basis, and MP2 in a quadruple-zeta one, in the DFT code (3 atoms): 9 s on 4 vCPUs (AMD EPYC).", "PBE0-D3(BJ) single points of the two unrelaxed fragments, in the DFT code (3 atoms): 10 s on 4 vCPUs (AMD EPYC)."]}